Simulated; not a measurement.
{"formula": "Na3Ag3CuF8", "space_group": "C2/m", "property": "Bader charges", "method": {"name": "r²SCAN+U (U = 3 eV on Cu), with Bader's analysis of the density", "program": "our DFT code", "known_error": "In our tests on over 100 crystals, our DFT code's and VASP's mean charges of an element differed by 0.01 e in the median, and by about 0.3 e at most, in perchlorates, where our DFT code's match a calculation with all the electrons."}, "notes": ["A Bader charge is not an oxidation state: in a salt it's usually smaller, and in an alloy it also counts how the atoms share the space.", "Our own script averages the atoms' charges, and gives any maximum of the density on a bond between two like atoms of a non-metal or metalloid to those atoms.", "The remaining notes are on the crystal's structure and ground state.", "In our tests on five chlorides and bromides, the gap in r²SCAN with a U was up to 1.5 eV too narrow. We have tested no fluoride, whose gap may be several eV too narrow.", "r²SCAN+U can choose the wrong magnetic order, or give one to a crystal that really has none.", "Where Cu is beyond divalent, the gap and the moments can be false: r²SCAN with a U gave both to LaCuO₃, whose films are paramagnetic metals (Wang et al., arXiv:2504.07369, 2025)."], "caution": "The crystal's structure or ground state is in some doubt; see the notes after the results.", "structure": {"cell": {"a": 11.3, "b": 6.447, "c": 6.776, "beta": 121.59}, "sites": [["Na", "2a", 0, 0, 0], ["Na", "4e", 0.25, 0.25, 0], ["Ag", "2d", 0, 0.5, 0.5], ["Ag", "4f", 0.25, 0.25, 0.5], ["Cu", "2b", 0, 0.5, 0], ["F", "4i", 0.2352, 0, 0.2144], ["F", "4i", 0.2655, 0, 0.7738], ["F", "8j", 0.0132, 0.2871, 0.811]], "relaxed_in": "r²SCAN+U (U = 3 eV on Cu)", "starting_structure": "a calculated one from the Alexandria database"}, "values": {"mean_charges_e": {"Na": 0.9, "Ag": 0.75, "Cu": 1.4, "F": -0.79}, "mean_basin_volumes_Å3": {"Na": 7.8, "Ag": 19.4, "Cu": 8.8, "F": 14.4}}, "ground_state": {"method": "r²SCAN+U", "program": "our DFT code", "energy_above_hull_meV_per_atom": 29, "magnetic_order": "ferromagnetic", "kind_of_order_is_decided_in_this_method": false}, "notes_on_the_results": {"notes": ["The basins leave out 2% of the cell, where the density is under 0.001 electrons per bohr³.", "The remaining notes are on the crystal's structure and ground state.", "The magnetic order is undecided, since the lowest states are too close to rank with confidence."]}, "run_times": {"this_property": ["Our DFT code, r²SCAN+U single point with Bader charges (15 atoms, 6×6×6 k-mesh, spin-polarised): 32 s on 16 vCPUs (Intel Xeon)."]}}